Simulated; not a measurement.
{"formula": "NaF", "space_group": "Fm-3m", "property": "the elastic constants, and the bulk, shear and Young's moduli", "method": {"name": "small strains, starting from the crystal as relaxed in LAK", "program": "VASP 6.6.1", "run_in": "LAK", "as_run": ["VASP strained the relaxed crystal, in LAK."], "in_general": "The cell is strained slightly along each independent direction, its atoms are relaxed, and the elastic constants are read from the stresses, in the ground state's own method and magnetic order. The moduli are Hill's means for a dense polycrystal at 0 K. They say how a perfect crystal gives at first, and nothing of when it yields or breaks. Our DFT code, VASP or ABINIT gives the forces and stresses, and our own scripts fit the constants to them. Outside our DFT code they also relax the atoms, and they correct VASP's stress for its cutoff."}, "notes": ["VASP strained the relaxed crystal, in LAK."], "structure": {"cell": {"a": 4.538}, "sites": [["Na", "4a", 0, 0, 0], ["F", "4b", 0.5, 0.5, 0.5]], "relaxed_in": "LAK", "starting_structure": "a measured one from the Crystallography Open Database"}, "values": {"bulk_modulus_in_GPa": 64, "shear_modulus_in_GPa": 37, "Young's_modulus_in_GPa": 94}, "notes_on_the_results": {"notes": ["Elastic constants in GPa (atoms relaxed under strains of about 1%): C₁₁ = 144, C₁₂ = 24.1, C₄₄ = 26.9.", "A polycrystal, by Hill's mean: bulk modulus 63.9 GPa, shear modulus 37.3 GPa, Young's modulus 93.6 GPa, Poisson's ratio 0.26."]}, "run_times": {"this_calculation": ["The learned potential PET-OMat, finite-difference Hessian to precondition DFT's relaxation, 2 runs (2 atoms): 1 s each on 4 vCPUs (AMD EPYC).", "VASP, LAK relaxation in a fixed cell for the elastic constants, 2 runs (2 atoms, 9×9×9 k-mesh, 1 step): 21 to 29 s each on 4 vCPUs (AMD EPYC).", "Together these used 3.5 vCPU-minutes."]}}